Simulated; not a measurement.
{"formula": "CrTi2S6", "space_group": "C2/m", "property": "lattice thermal conductivity", "of": {"temperature_K": 600}, "method": {"name": "the phonons' Boltzmann equation with three-phonon, four-phonon and isotope scattering but none by electrons or spins, and wave-like tunnelling between branches, on forces from r²SCAN+rVV10", "program": "The DFT code, phono3py 4.13 and FourPhonon 1.3, with our own scripts for the force constants", "known_error": "In our test on six metals, against the lattice's part in published calculations that have the electrons' scattering, three came within 15% and three were about 2 to 4 times too high, and four carbides and nitrides that we checked for their high values were 4 to 9 times too high."}, "notes": ["The crystal is taken as perfectly ordered, and any mixing of its elements on one kind of site, as in a solid solution, would usually lower the conductivity, and greatly if their masses differ widely.", "The conductivity is a mean over directions, for the perfect lattice as it is at 0 K, whether or not that survives to this temperature.", "The force constants were fitted to the forces in 158 randomly displaced supercells, without the long-range forces of Born charges, which need a gap.", "Across weak bonds the value is the least sure: in three layered crystals, other random supercells moved it by 11 to 24%, and the ratio of the best direction to the worst by up to 37%.", "The forces are those of the ferromagnetic state that was calculated, at 0 K. Heat that the spins carry is left out, and so is their scattering of phonons. That scattering would lower the lattice's part, above all where the spins are disordered.", "The strongest bonds set the cubic forces' share, which says little of a loosely held atom.", "The carriers' medians are weighted by the heat that each mode carries, and that of the free path needn't be the product of the other two. These medians follow whichever modes still carry the heat, so more scattering can raise them.", "The carriers' speed along a direction is only its part that way, and the figures that name no direction are of the mean.", "Branches are counted from the lowest at each wavevector.", "The phonons' mesh has 1,026 wavevectors, and a listed mode's share of the heat is that of all its equivalent wavevectors together. The modes nearest Γ also stand for the longer waves that the mesh misses, so their shares, and those of the lowest frequencies, depend on the mesh.", "Tunnelling between branches is in the conductivity, and is left out of the shares of the heat and of the medians.", "An element's sites are numbered in the order in which the structure lists them.", "The heat capacity and the diffusivity too are the vibrations' alone.", "The supercells' electrons are smeared by 0.2 eV, which weakens any anomaly that comes from the Fermi surface.", "Wavevectors q are in the reciprocal axes of the conventional cell.", "The remaining notes are on the crystal's structure and ground state.", "Without a U, r²SCAN+rVV10 can turn an insulating sulfide or selenide with moments into a metal, as r²SCAN did GaV₄S₈ in our tests, though most such metals had no gap in HSE06 either.", "r²SCAN+rVV10 can give a metal moments that are too large, or that the real one lacks, and can choose the wrong order."], "caution": "The crystal's structure or ground state is in some doubt; see the notes after the results.", "structure": {"cell": {"a": 15.277, "b": 3.379, "c": 7.028, "beta": 108}, "sites": [["Cr", "2a", 0, 0, 0], ["Ti", "4i", 0.338, 0, 0.6728], ["S", "4i", 0.1628, 0, 0.0844], ["S", "4i", 0.169, 0, 0.5775], ["S", "4i", 0.5, 0, 0.7615]], "relaxed_in": "r²SCAN+rVV10", "starting_structure": "a calculated one from the Alexandria database"}, "values": {"conductivity_W_per_m_K": 4.7, "conductivity_by_axis_W_per_m_K": {"a": 3.3, "b": 6.6, "c": 2.6}, "principal_conductivities_W_per_m_K": [1.0, 6.6, 6.6], "isotopically_pure_conductivity_W_per_m_K": 4.7, "conductivity_in_100_nm_grains_W_per_m_K": 3.5, "conductivity_by_axis_within_one_100_nm_grain_W_per_m_K": {"a": 2.3, "b": 5.2, "c": 1.9}, "frequency_below_which_heat_is_carried_in_100_nm_grains_cm-1": {"50%": 68, "90%": 159}, "percent_of_heat_by_the_lowest_three_branches_in_100_nm_grains": 67, "lattice_thermal_diffusivity_mm2_per_s": 2.2, "isochoric_heat_capacity_MJ_per_m3_K": 2.1, "heat_carriers": {"median_free_path_nm": 24, "median_speed_km_per_s": 3.5, "median_lifetime_ps": 6.0, "percent_of_heat_capacity_that_carries_half_the_heat": 1.4}, "heat_carriers_along_the_best_direction": {"median_speed_km_per_s": 3.3, "median_lifetime_ps": 7.3, "percent_of_heat_capacity_that_carries_half_the_heat": 0.54}, "heat_carriers_along_the_worst_direction": {"median_speed_km_per_s": 1.9, "median_lifetime_ps": 9.9, "percent_of_heat_capacity_that_carries_half_the_heat": 0.25}, "frequency_below_which_heat_is_carried_cm-1": {"50%": 56, "90%": 144}, "percent_of_heat_by_frequency_cm-1": {"0 to 20": 10, "20 to 40": 21, "40 to 60": 21, "60 to 80": 16, "80 to 100": 11, "100 to 120": 6, "120 to 140": 4, "140 to 160": 4, "160 to 180": 2, "180 to 200": 1, "over 200": 4}, "percent_of_heat_by_branch": {"1": 22, "2": 26, "3": 25, "4": 8, "5": 6, "6": 3, "7 to 27": 10}, "modes_that_carry_the_most_heat": [{"branch": 2, "at": "q = (1/3, 0, −1/9)", "equivalent_wavevectors": 2, "frequency_cm-1": 15, "speed_km_per_s": 4.6, "lifetime_ps": 67, "percent_of_heat": 3.5}, {"branch": 3, "at": "q = (1/3, 1/19, −1/9)", "equivalent_wavevectors": 4, "frequency_cm-1": 38, "speed_km_per_s": 5.5, "lifetime_ps": 19, "percent_of_heat": 2.2}, {"branch": 3, "at": "q = (0, 0, 1/9)", "equivalent_wavevectors": 2, "frequency_cm-1": 28, "speed_km_per_s": 6.1, "lifetime_ps": 29, "percent_of_heat": 2.0}, {"branch": 3, "at": "q = (0, 1/19, 1/9)", "equivalent_wavevectors": 4, "frequency_cm-1": 41, "speed_km_per_s": 6.0, "lifetime_ps": 14, "percent_of_heat": 1.7}, {"branch": 3, "at": "q = (1/3, 0, 0)", "equivalent_wavevectors": 2, "frequency_cm-1": 41, "speed_km_per_s": 6.0, "lifetime_ps": 17, "percent_of_heat": 1.6}, {"branch": 3, "at": "q = (0, 1/19, 0)", "equivalent_wavevectors": 2, "frequency_cm-1": 33, "speed_km_per_s": 6.3, "lifetime_ps": 22, "percent_of_heat": 1.5}, {"branch": 3, "at": "q = (1/3, 1/19, 0)", "equivalent_wavevectors": 4, "frequency_cm-1": 50, "speed_km_per_s": 5.8, "lifetime_ps": 11, "percent_of_heat": 1.5}, {"branch": 2, "at": "q = (0, 0, 1/9)", "equivalent_wavevectors": 2, "frequency_cm-1": 17, "speed_km_per_s": 3.6, "lifetime_ps": 56, "percent_of_heat": 1.4}], "heat_capacity_weighted_anharmonic_linewidth_percent_of_frequency": 3.9, "cubic_forces_at_classical_thermal_displacements_percent_of_harmonic": 25, "four_phonon_percent_of_heat_carrying_phonons_scattering": 9, "tunnelling_percent_of_conductivity": 6}, "ground_state": {"method": "r²SCAN+rVV10", "program": "dft", "energy_above_hull_meV_per_atom": 63, "magnetic_order": "ferromagnetic", "kind_of_order_is_decided_in_this_method": false}, "notes_on_the_results": {"notes": ["The direction of the lowest principal value lies 32° from c.", "In r²SCAN+rVV10 the crystal has no gap, or one of under 0.1 eV. Heat that electrons carry, which is most of a good metal's, is left out, and so is their scattering of phonons. In our test, InAs, InSb and black phosphorus, whose calculated gaps are under 0.1 eV, came within 13% of their measured conductivities. Cu, TiC and θ-TaN came within 15% of the lattice's part in published calculations that have that scattering, but W was 4 times as high. Al was about 2 to 3.5 times as high as published even without it. TiN, HfN, TaC and NbC, which were checked for their high values, were 4 to 9 times as high as published lattice parts.", "The conductivity would be 12% higher without four-phonon scattering, and 9% lower in the relaxation-time approximation.", "Our own correction for the longest sound waves, which phono3py's mesh samples poorly, gives 10% of the conductivity.", "The grains' walls are taken to scatter every phonon. The conductivity in grains includes 0.26 W/(m K) of tunnelling, which was calculated again with the walls' scattering added to the modes' widths. The values by axis within one grain include tunnelling.", "Tunnelling isn't calculated again for the mean values without four-phonon scattering and with one isotope of each element, but is held at 0.26 W/(m K).", "By the fitted force constants, the lowest optical mode at Γ is 98 cm⁻¹, with 55% of its kinetic energy on Ti and 45% on S (19% on S1 and 16% on S2); and the lowest mode of the waves that double the cell, at q = (1, 0, 1/2), is 21 cm⁻¹, moving the atoms mostly along b, with 56% of its kinetic energy on S (19% on S1 and 19% on S2), 29% on Ti and 15% on Cr. Under 40 cm⁻¹ the fit can be off by tens of cm⁻¹, and can hide a weak instability. A mode can be low because its atoms are heavy, so these shares needn't show which atom is held most loosely.", "A separate calculation of its harmonic spectrum, by frozen waves, found no imaginary mode at its own wavevectors.", "The remaining notes are on the crystal's structure and ground state.", "The magnetic order is undecided, since the lowest states are too close to rank with confidence."]}, "run_times": {"this_property": ["Drawing of randomly displaced supercells: 1 s on 4 vCPUs (AMD EPYC).", "r²SCAN+rVV10 single point, 162 runs (spin-polarised): from 19 s (27 atoms, 36 k-points) to 71 s (45 atoms, 48 k-points) on 16 vCPUs (AMD EPYC), summing to 95 min.", "phono3py and FourPhonon, phonon Boltzmann transport with three-phonon scattering and randomly sampled four-phonon processes, after a fit of force constants to given forces (9 atoms, 1,026 three-phonon q-points): 5.6 min on 16 vCPUs (AMD EPYC).", "Together these used 27 vCPU-hours."]}}